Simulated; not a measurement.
{"formula": "LaHgO2Br", "space_group": "P2_1/m", "property": "effective masses", "method": {"name": "r²SCAN without spin–orbit coupling or phonons, as the bare bands' conductivity masses, averaged over each edge's carriers at 300 K", "program": "The DFT code and BoltzTraP2 26.3.1", "known_error": "In our tests against HSE06 with spin–orbit coupling, r²SCAN's mean masses were 8% off for the electrons of 12 semiconductors and 13% off for the holes of nine, which were mostly too light."}, "notes": ["A carrier's mass is the harmonic mean over directions.", "The distance to the next band is the least at one k-point, among the states within 0.1 eV of the edge.", "Spin–orbit coupling on its heavy atoms can change the masses markedly.", "Coordinates of k are in the reciprocal axes of the conventional cell.", "The remaining notes are on the crystal's structure and ground state.", "The gap in r²SCAN is typically 20 to 30% too narrow, by our tests."], "caution": "Some of these results are doubtful; see the notes after them.", "values": {"electron_mass_mₑ": 0.54, "electron_masses_by_direction_mₑ": {"along a": 0.29, "along b": 0.81, "normal to the ab plane": 1.1}, "electron_density_of_states_mass_mₑ": 0.61, "effective_density_of_conduction_states_at_300_K_per_cm3": 1.2e+19, "conduction_bottom_at": "Γ", "distance_to_the_next_conduction_band_eV": 0.93, "hole_mass_mₑ": 2.6, "hole_masses_by_direction_mₑ": {"at 19° from c": 1.9, "along b": 3.2, "at 19° from the normal to the bc plane": 3.3}, "hole_density_of_states_mass_mₑ": 4.0, "effective_density_of_valence_states_at_300_K_per_cm3": 2e+20, "valence_top_at": "near k = (0.5, 0.16, −0.51)", "distance_to_the_next_valence_band_eV": 0.06}, "structure": {"cell": {"a": 6.765, "b": 3.847, "c": 7.946, "beta": 98.17}, "sites": [["La", "2e", 0.1278, 0.25, 0.2071], ["Hg", "2e", 0.3766, 0.25, 0.8456], ["O", "2e", 0.0872, 0.25, 0.8875], ["O", "2e", 0.6718, 0.25, 0.8431], ["Br", "2e", 0.7641, 0.25, 0.455]], "relaxed_in": "r²SCAN", "starting_structure": "a calculated one from the Alexandria database"}, "ground_state": {"method": "r²SCAN", "program": "dft", "energy_above_hull_meV_per_atom": 20, "magnetic_order": "none"}, "notes_on_the_results": {"notes": ["HSE06 puts the valence top at Γ, so the holes' masses may differ from these."]}, "run_times": {"this_property": ["r²SCAN single point with band energies, 3 runs (10 atoms, 48 k-points): from 12 s (bands at 1 k-point) to 23 s (bands at 77 k-points) on 4 vCPUs (Intel Xeon), summing to 54 s.", "r²SCAN single point with band energies, 4 runs (10 atoms, 48 k-points): from 13 s (bands at 320 k-points) to 22 s (bands at 292 k-points) on 16 vCPUs (Intel Xeon), summing to 64 s.", "BoltzTraP2, band interpolation and Boltzmann transport (10 atoms, 7 bands, 633 irreducible k-points): 27 s on 4 vCPUs (AMD EPYC).", "Together these used 22 vCPU-minutes."]}}